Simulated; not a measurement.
{"formula": "Na3AuTe2", "space_group": "R-3c", "property": "Mössbauer parameters", "of": {"nucleus": "197Au"}, "method": {"name": "r²SCAN+rVV10", "program": "dft", "known_error": "Those of linear gold(I) were 11 to 38% too small, and those of square-planar gold(III) up to 1.9 mm/s off, most of all where the measured one is near zero."}, "notes": ["Spin–orbit coupling is left out, which can move the gradients at and beside Au and Te. In our tests it moved some heavy elements' by next to nothing, and Bi's in Bi₂Se₃ by over half.", "The line was fitted to shifts from −1.47 to +2.45 mm/s, so one outside that range may be further off.", "The remaining notes are on the crystal's structure and ground state.", "The gap in r²SCAN+rVV10 is typically 20 to 30% too narrow, by our tests.", "With spin–orbit coupling a gap in r²SCAN+rVV10 is usually too narrow, so it needn't be nearer the real one than the gap without."], "values": {"sites": {"Au": {"isomer_shift_mm_per_s": null, "quadrupole_splitting_mm_per_s": -5.37, "Vzz_1e21_V_per_m2": -50.6, "asymmetry": 0, "Vzz_axis": "along c (towards a neighbouring Te)"}}}, "structure": {"cell": {"a": 8.323, "c": 18.252}, "sites": [["Na", "18e", 0.3, 0, 0.25], ["Au", "6b", 0, 0, 0], ["Te", "12c", 0, 0, 0.1421]], "relaxed_in": "r²SCAN+rVV10", "starting_structure": "a calculated one from the Open Quantum Materials Database"}, "ground_state": {"method": "r²SCAN+rVV10", "program": "dft", "energy_above_hull_meV_per_atom": 0, "magnetic_order": "none"}, "notes_on_the_results": {"notes": ["The parameters are for atoms at rest. Velocities are for the γ ray of 77.3 keV. The splitting has the sign of eQVzz, for the ground level's tabulated quadrupole moment Q of +547 mb (Stone, IAEA, INDC(NDS)-0833, 2021).", "At Au the isomer shift comes out as +3.32 mm/s.", "By Löwdin's projections in the DFT code, Au's d orbitals hold 9.79 electrons, and dxy + dx²−y² − (dxz + dyz)/2 − dz² is +0.18, with z along the axis of Vzz. These counts move charge from anions to cations, so they compare only between sites with like neighbours, and to about 0.03 electron. A positive imbalance makes Vzz more positive, but uneven p orbitals, which aren't counted, often outweigh it.", "The isomer shift is against a source in Pt, from the density at the nucleus by a straight line that is fitted to the measured shifts of 12 sites. It misses those by nearly a fifth of their range, so the shift isn't given as a value."]}, "run_times": {"this_property": ["r²SCAN+rVV10 single point with electric field gradients (12 atoms, 5×5×5 k-mesh): 28 s on 4 vCPUs (Intel Xeon).", "r²SCAN+rVV10 single point (12 atoms, 5×5×5 k-mesh): 18 s on 4 vCPUs (AMD EPYC).", "Together these used 3.1 vCPU-minutes."]}}